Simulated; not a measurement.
{"material": "amorphous Si₀.₇Mg₀.₃O₁.₇ on GaN", "family": "amorphous insulators on GaN and silicon carbide", "design": {"channel": "GaN", "host": "Si", "guest": "Mg", "share": 0.3, "nitrogen": 0}, "what": "one cell of amorphous Si₀.₇Mg₀.₃O₁.₇", "formula": "Mg13O75Si31", "method": "Quenched from the melt with the learned potential PET-MAD, which also gave the vibrations, and relaxed with its cell in r²SCAN (our DFT code). The gap with vibrations is from one snapshot, so its difference from the gap at rest is noisy. A gap is at Γ. It passes over one filled level for every 20 anions, and up to as many empty ones that are spread over fewer than ten atoms. The optical permittivity is from r²SCAN in VASP.", "check_against_measurements": {"summary": "Barriers for holes were compared with 18 photoemission values from three groups, mostly of simple oxides on GaN. A change of insulator within one group's values was 0.63 eV off, against 1.03 eV for predicting no change, but among the metal oxides alone it was hardly better than predicting no change. Barriers for electrons failed the same check (1.6 eV off, no better than no change), and oxynitrides, the interface's own dipole and the other properties are unchecked.", "properties": {"barrier for holes": {"bar": "missed, with an error in a change of 0.63 eV, where 0.5 was allowed and predicting no change gives 1.03", "least_change_taken_as_resolved": "0.65 eV"}}, "failed": {"barrier for electrons": "an error in a change of 1.63 eV, against a bar of 0.50 and 1.60 for predicting no change"}}, "known_limit": "Against 12 measured cases on GaN and SiC, ten of this method's conduction edges were within about 0.8 eV, as often high as low. MgO's was about 3 eV too low, and that of an oxide of Al and Ti 1.5 eV too high. So a change in the barrier for electrons between insulators was no better than predicting none.", "caveats": ["By our own rule, a cell is partly crystallised if its cations' strongest Bragg peak is over half a perfect crystal's. Glassy ones have 0.15 to 0.4 of it, and some lie between.", "The hybrid's gaps of these glasses can miss those of real films by about 2 eV either way. Silica's is 9.9 eV against a measured 8.9 (Afanas'ev and Stesmans, 2000), and MgO's barriers on GaN are 2.3 eV for holes and 0.1 for electrons, against a measured 1.2 and 2.8 (Supardan and colleagues, 2019)."], "quench_ps": 14.1, "partly_crystallised": false, "density_g_cm3": 2.345, "optical_permittivity_zz": 2.239, "gap_ev": {"r2scan": 4.674, "hse06": 5.714, "dielectric_dependent_pbe0": 8.428, "dielectric_dependent_pbe0_with_vibrations": 8.113}, "cations": {"Mg": {"anions_around": 4.462, "median_bond_angstrom": 2.025}, "Si": {"anions_around": 4.0, "median_bond_angstrom": 1.623}}, "largest_force_left_ev_angstrom": 0.036, "structure_from_learned_potential": {"lattice_angstrom": [[12.012, 0.0, 0.0], [0.0, 12.012, 0.0], [0.0, 0.0, 12.012]], "sites_fractional": [["O", 0.2001, 0.0135, 0.607], ["Mg", 0.349, 0.2321, 0.1746], ["O", 0.0474, 0.4184, 0.0676], ["O", 0.186, 0.5875, 0.1049], ["Si", 0.9721, 0.7633, 0.0625], ["O", 0.7852, 0.7042, 0.2516], ["Mg", 0.7264, 0.5182, 0.9827], ["O", 0.7787, 0.1168, 0.4021], ["O", 0.3266, 0.8367, 0.1086], ["Mg", 0.7704, 0.0959, 0.6896], ["O", 0.319, 0.4562, 0.6181], ["O", 0.1802, 0.2253, 0.5667], ["O", 0.745, 0.3812, 0.7583], ["O", 0.6252, 0.0737, 0.1804], ["O", 0.6843, 0.6356, 0.0766], ["O", 0.0281, 0.3622, 0.6297], ["O", 0.0958, 0.9835, 0.3777], ["O", 0.0456, 0.7956, 0.1722], ["Si", 0.8246, 0.3417, 0.2628], ["Si", 0.0738, 0.2926, 0.5236], ["O", 0.1486, 0.5147, 0.7372], ["O", 0.8243, 0.1029, 0.0347], ["O", 0.641, 0.689, 0.5032], ["O", 0.7462, 0.586, 0.8428], ["O", 0.2543, 0.3373, 0.7924], ["Mg", 0.6874, 0.181, 0.0803], ["Si", 0.5214, 0.3213, 0.9573], ["O", 0.8403, 0.3958, 0.9844], ["Mg", 0.6179, 0.1874, 0.308], ["Mg", 0.1059, 0.3248, 0.2584], ["O", 0.8275, 0.5942, 0.429], ["Si", 0.2672, 0.1275, 0.592], ["O", 0.7922, 0.2211, 0.5877], ["Mg", 0.2014, 0.7495, 0.1621], ["Si", 0.7671, 0.5826, 0.3074], ["O", 0.0305, 0.8193, 0.9545], ["O", 0.0534, 0.5239, 0.2576], ["Si", 0.291, 0.4984, 0.1346], ["O", 0.2546, 0.3819, 0.187], ["Si", 0.846, 0.2179, 0.4678], ["O", 0.646, 0.8466, 0.1406], ["O", 0.3545, 0.4819, 0.0198], ["O", 0.3679, 0.3401, 0.4427], ["Si", 0.8688, 0.8811, 0.5717], ["O", 0.8424, 0.7477, 0.5861], ["Si", 0.3551, 0.9486, 0.1783], ["O", 0.3382, 0.0594, 0.0982], ["Si", 0.0775, 0.93, 0.892], ["O", 0.4948, 0.5133, 0.4953], ["Si", 0.304, 0.033, 0.9637], ["Si", 0.5588, 0.6143, 0.4282], ["O", 0.9798, 0.2047, 0.4776], ["O", 0.2652, 0.9686, 0.2768], ["O", 0.8642, 0.9047, 0.4348], ["O", 0.7806, 0.9551, 0.6337], ["Si", 0.056, 0.5398, 0.1259], ["Si", 0.3354, 0.2321, 0.8131], ["O", 0.4562, 0.6901, 0.3814], ["O", 0.9784, 0.0249, 0.8839], ["O", 0.1257, 0.8922, 0.7724], ["O", 0.9252, 0.5237, 0.7263], ["O", 0.8113, 0.3293, 0.3996], ["Si", 0.9666, 0.3593, 0.9737], ["Si", 0.7198, 0.2646, 0.8212], ["O", 0.3408, 0.159, 0.701], ["O", 0.5586, 0.2309, 0.4716], ["O", 0.4729, 0.9319, 0.2371], ["Si", 0.2729, 0.4616, 0.7443], ["O", 0.4599, 0.6688, 0.9488], ["O", 0.8439, 0.7999, 0.0674], ["Si", 0.7354, 0.7431, 0.1286], ["Si", 0.1257, 0.9006, 0.6363], ["Si", 0.7895, 0.9874, 0.3584], ["O", 0.9886, 0.2236, 0.9882], ["O", 0.3627, 0.5776, 0.2197], ["O", 0.8558, 0.996, 0.2442], ["O", 0.994, 0.9135, 0.6079], ["O", 0.4784, 0.2727, 0.0708], ["O", 0.7422, 0.5464, 0.6229], ["Mg", 0.425, 0.8139, 0.9768], ["Si", 0.7671, 0.6481, 0.5387], ["O", 0.4555, 0.2835, 0.8454], ["Si", 0.4352, 0.5434, 0.9293], ["Si", 0.6056, 0.9484, 0.22], ["O", 0.6339, 0.5598, 0.3306], ["O", 0.9407, 0.2796, 0.2294], ["O", 0.2418, 0.7331, 0.3226], ["Si", 0.0315, 0.4442, 0.737], ["O", 0.396, 0.9541, 0.9132], ["O", 0.7197, 0.2758, 0.2101], ["O", 0.8316, 0.1813, 0.8307], ["O", 0.357, 0.1239, 0.4902], ["O", 0.0646, 0.0395, 0.1775], ["O", 0.2899, 0.1581, 0.9147], ["O", 0.1796, 0.9796, 0.9638], ["O", 0.1969, 0.1835, 0.2749], ["Si", 0.3702, 0.4607, 0.497], ["Mg", 0.6416, 0.2764, 0.5989], ["Mg", 0.2117, 0.8721, 0.4166], ["Si", 0.4308, 0.22, 0.4273], ["O", 0.9775, 0.6264, 0.0592], ["O", 0.6525, 0.2709, 0.9413], ["O", 0.8167, 0.4764, 0.2399], ["O", 0.0224, 0.379, 0.8526], ["O", 0.1035, 0.3763, 0.4233], ["O", 0.4492, 0.1947, 0.2978], ["O", 0.2885, 0.5477, 0.4239], ["Mg", 0.9269, 0.1244, 0.1648], ["Mg", 0.1197, 0.5311, 0.3996], ["O", 0.6637, 0.9401, 0.3436], ["O", 0.3673, 0.5272, 0.8121], ["Mg", 0.9901, 0.9135, 0.2704], ["Si", 0.3396, 0.6433, 0.3347], ["Si", 0.7906, 0.5139, 0.7456], ["Si", 0.1529, 0.0573, 0.277], ["O", 0.6441, 0.193, 0.7375], ["Si", 0.9076, 0.1283, 0.9343], ["O", 0.1806, 0.8078, 0.5594], ["O", 0.5452, 0.4571, 0.9408]]}, "structure_after_r2scan": {"lattice_angstrom": [[11.857, -0.033, -0.137], [-0.033, 11.621, -0.001], [-0.137, -0.001, 12.269]], "sites_fractional": [["O", 0.2116, 0.9927, 0.5928], ["Mg", 0.3551, 0.2358, 0.1764], ["O", 0.0487, 0.4131, 0.0634], ["O", 0.1841, 0.5897, 0.103], ["Si", 0.967, 0.7607, 0.0569], ["O", 0.7811, 0.7141, 0.2458], ["Mg", 0.7251, 0.5209, 0.9682], ["O", 0.774, 0.1141, 0.4022], ["O", 0.3279, 0.8374, 0.1162], ["Mg", 0.764, 0.0928, 0.6812], ["O", 0.325, 0.4699, 0.6214], ["O", 0.1812, 0.2157, 0.5652], ["O", 0.7376, 0.3785, 0.7528], ["O", 0.6248, 0.0752, 0.1858], ["O", 0.6844, 0.631, 0.0713], ["O", 0.0308, 0.3571, 0.6336], ["O", 0.0893, 0.9824, 0.3775], ["O", 0.0423, 0.7954, 0.1646], ["Si", 0.8265, 0.3449, 0.2628], ["Si", 0.0759, 0.2927, 0.5258], ["O", 0.1493, 0.52, 0.738], ["O", 0.818, 0.0951, 0.0313], ["O", 0.6476, 0.6954, 0.5031], ["O", 0.7381, 0.5916, 0.8296], ["O", 0.255, 0.3347, 0.7807], ["Mg", 0.68, 0.18, 0.0799], ["Si", 0.5224, 0.3177, 0.9558], ["O", 0.8415, 0.3968, 0.9682], ["Mg", 0.621, 0.1944, 0.3101], ["Mg", 0.109, 0.3325, 0.2692], ["O", 0.8317, 0.6019, 0.4233], ["Si", 0.2727, 0.118, 0.5903], ["O", 0.7942, 0.2238, 0.5851], ["Mg", 0.1997, 0.7522, 0.1642], ["Si", 0.7658, 0.5902, 0.305], ["O", 0.0283, 0.807, 0.9484], ["O", 0.0598, 0.5172, 0.2542], ["Si", 0.2936, 0.5029, 0.1351], ["O", 0.2598, 0.3821, 0.1862], ["Si", 0.8443, 0.2188, 0.4669], ["O", 0.6303, 0.8454, 0.13], ["O", 0.3601, 0.4884, 0.0251], ["O", 0.3646, 0.3397, 0.4525], ["Si", 0.8689, 0.8816, 0.568], ["O", 0.8555, 0.7428, 0.5885], ["Si", 0.3497, 0.9529, 0.1866], ["O", 0.3275, 0.0664, 0.107], ["Si", 0.079, 0.9204, 0.8881], ["O", 0.4989, 0.5173, 0.4959], ["Si", 0.3061, 0.0329, 0.9725], ["Si", 0.5603, 0.6215, 0.4289], ["O", 0.9795, 0.2048, 0.4753], ["O", 0.263, 0.9699, 0.2844], ["O", 0.8666, 0.8986, 0.4333], ["O", 0.77, 0.9501, 0.6197], ["Si", 0.0548, 0.5355, 0.1245], ["Si", 0.3319, 0.2253, 0.8118], ["O", 0.4554, 0.7008, 0.3848], ["O", 0.9766, 0.0155, 0.8834], ["O", 0.1256, 0.8869, 0.7689], ["O", 0.9251, 0.521, 0.7332], ["O", 0.8091, 0.332, 0.3962], ["Si", 0.9688, 0.356, 0.967], ["Si", 0.7151, 0.2586, 0.8181], ["O", 0.3369, 0.1433, 0.7061], ["O", 0.5649, 0.2399, 0.4743], ["O", 0.4701, 0.9352, 0.2441], ["Si", 0.2753, 0.4665, 0.7432], ["O", 0.4689, 0.6773, 0.9516], ["O", 0.8386, 0.8052, 0.0616], ["Si", 0.731, 0.7448, 0.122], ["Si", 0.1202, 0.8916, 0.6352], ["Si", 0.7905, 0.9824, 0.3564], ["O", 0.9848, 0.2164, 0.988], ["O", 0.362, 0.5864, 0.2225], ["O", 0.8544, 0.997, 0.2446], ["O", 0.9901, 0.9295, 0.6114], ["O", 0.4878, 0.2668, 0.0694], ["O", 0.7491, 0.5375, 0.6129], ["Mg", 0.4567, 0.8229, 0.0074], ["Si", 0.7738, 0.6468, 0.5353], ["O", 0.4533, 0.2786, 0.847], ["Si", 0.4383, 0.5492, 0.933], ["Si", 0.6026, 0.9461, 0.2206], ["O", 0.6319, 0.5668, 0.3305], ["O", 0.9434, 0.2829, 0.2316], ["O", 0.2328, 0.7349, 0.3264], ["Si", 0.0344, 0.4412, 0.7389], ["O", 0.4136, 0.9637, 0.9386], ["O", 0.721, 0.2783, 0.2065], ["O", 0.8273, 0.1726, 0.8284], ["O", 0.3668, 0.1194, 0.4958], ["O", 0.066, 0.0422, 0.1795], ["O", 0.2839, 0.1572, 0.915], ["O", 0.1847, 0.9668, 0.9609], ["O", 0.1953, 0.1893, 0.2909], ["Si", 0.3713, 0.4658, 0.5015], ["Mg", 0.6479, 0.2932, 0.6023], ["Mg", 0.2054, 0.8743, 0.429], ["Si", 0.4351, 0.2215, 0.432], ["O", 0.9671, 0.6198, 0.0614], ["O", 0.6525, 0.2649, 0.9361], ["O", 0.8181, 0.4832, 0.2396], ["O", 0.0306, 0.371, 0.8513], ["O", 0.1049, 0.3857, 0.4332], ["O", 0.4505, 0.199, 0.3039], ["O", 0.2899, 0.5511, 0.4243], ["Mg", 0.9259, 0.1274, 0.1601], ["Mg", 0.1165, 0.5457, 0.3999], ["O", 0.6667, 0.9249, 0.3374], ["O", 0.3674, 0.5302, 0.819], ["Mg", 0.9894, 0.911, 0.2646], ["Si", 0.338, 0.6488, 0.3371], ["Si", 0.7887, 0.514, 0.7403], ["Si", 0.15, 0.0606, 0.2834], ["O", 0.6385, 0.1894, 0.7306], ["Si", 0.9019, 0.1187, 0.9333], ["O", 0.1554, 0.7886, 0.557], ["O", 0.5475, 0.4572, 0.9405]]}, "run_times": ["r²SCAN and HSE06 on the channel's crystal in our DFT code (4 atoms): 11 s on 16 vCPUs (Intel Xeon).", "melt, quench and vibrations of the glass with PET-MAD, 6 runs (119 atoms): 2,478 to 2,575 s each on 4 vCPUs (AMD EPYC).", "r²SCAN relaxation of the glass in our DFT code, 6 runs (119 atoms): 84 to 289 s each on 16 vCPUs (AMD EPYC).", "levels of the glass in our DFT code, once with HSE06 and twice with dielectric-dependent PBE0, 6 runs (119 atoms): 257 to 471 s each on 16 vCPUs (AMD EPYC, Intel Xeon).", "melt and quench of the insulator on the channel with PET-MAD, 10 runs (304 atoms): 686 to 1,648 s each on 16 vCPUs (AMD EPYC, Intel Xeon).", "r²SCAN relaxation of the stack in our DFT code, 10 runs (394 atoms): 387 to 840 s each on 16 vCPUs (Intel Xeon)."]}